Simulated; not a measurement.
{"formula": "SrMg4Ga2", "space_group": "Cmmm", "property": "optical response and colour of a metal", "method": {"name": "r²SCAN", "program": "dft", "known_error": "In our tests on 21 metals, its reflectance near 633 nm missed the measured one by 4 percentage points in the median, but by 19 to 28 in copper, TiN and AuAl₂, and in an earlier test by 38 in VN."}, "notes": ["The spectrum is that of independent particles, without local fields or spin–orbit coupling. The free electrons' damping isn't calculated, but taken as 0.1 eV. The transitions between bands are smeared by 0.1 eV, and their lifetimes, which would smooth peaks and dips, are left out.", "A reflectance is a flat surface's at normal incidence, and the colour is that of its mirror reflection in daylight. They and ε are means over polarisations. The film is free-standing and has that mean ε, and the sunlight is AM1.5G. The sphere is far smaller than the wavelength, and a value for a range is a mean over photon energy. The dip is the lowest clear local minimum from 390 to 750 nm, and its place is only rough.", "The lowest plasmon is taken as the first energy at which ε₁ rises through zero with an ε₂ under 2, or under 5 if that zero is sharp. The strongest peak of energy loss can lie far higher. Over 8 eV ε₁ often grazes zero, so the plasmon can be many eV wide, and another zero could have counted. Its energy hasn't been tested against measurement."], "values": {"unscreened_plasma_energy_of_free_electrons_eV": 5.53, "least_unscreened_plasma_energy_over_polarisations_eV": 5.05, "polarisation_of_plasmon_and_onset": "along b", "lowest_plasmon_eV": 11.71, "interband_onset_eV": null, "reflectance_percent": {"450 nm": 64, "550 nm": 66, "633 nm": 67, "650 nm": 66}, "permittivity_at_633_nm": {"ε1": -11, "ε2": 22}, "dip_in_reflectance": {"wavelength_nm": 720, "reflectance_percent": 61}, "interband_ε2": {"0.5 eV": 49, "0.75 eV": 39, "1 eV": 29, "1.25 eV": 23, "1.5 eV": 22, "2 eV": 20, "3 eV": 11, "5 eV": 2.3}, "plasmonic_quality_−ε1/ε2_at_633_nm": 0.52, "colour_CIELAB": {"L*": 85, "a*": 2, "b*": 1, "C*": 2}, "sunlight_absorbed_by_an_opaque_piece_percent": 32, "daylight_through_a_10_nm_film_percent": 23, "width_of_hyperbolic_range_eV": 0.0, "absorption_of_a_small_sphere_in_water_um2_per_um3": {"400 to 700 nm": 15, "700 to 1350 nm": 5.1}, "mean_interband_ε2_from_800_to_2500_nm": 31}, "structure": {"cell": {"a": 4.556, "b": 16.008, "c": 4.556}, "sites": [["Sr", "2a", 0, 0, 0], ["Mg", "4i", 0, 0.3202, 0], ["Mg", "4j", 0, 0.1794, 0.5], ["Ga", "4j", 0, 0.4214, 0.5]], "relaxed_in": "r²SCAN", "starting_structure": "a calculated one from the Alexandria database"}, "ground_state": {"method": "r²SCAN", "program": "dft", "energy_above_hull_meV_per_atom": 7, "magnetic_order": "none"}, "notes_on_the_results": {"notes": ["The free electrons' plasma energy is 5.53 eV (5.4 along a, 6.1 along b and 5.1 along c). The plasmon is given for light polarised along b, where the crystal conducts best. With the transitions between bands, the lowest plasmon lies at 11.71 eV, where that polarisation's ε₁ rises through zero and ε₂, with the free electrons' part, is 0.18.", "For light polarised along b, the ε₂ of the transitions between bands is already over 1 at 0.3 eV, the lowest energy that is looked at, so no onset is given. A clear window, in which it stays under 1 just above the plasmon, is looked for only where the plasmon lies under 5 eV.", "At 633 nm, depending on the polarisation, it reflects 63% along a, 72% along b and 65% along c, a contrast of 9 points.", "The absorption of a small sphere of it in water has no strong, clear peak between 0.5 and 5 eV, but rises to 249 μm² per μm³ by 5 eV. The sphere's plasmon needs ε₁ near −3.5 and a small ε₂.", "From 1.17 eV to 1.35 eV, ε₁ is negative for one polarisation and positive for another, and that is the widest of several such stretches. But to count as hyperbolic it has to be larger in size than ε₂ in both, and no such range is 0.05 eV wide. Within that stretch it comes nearest at 1.24 eV, where ε is 5.8 + 23i along a, −37 + 29i along b and −6.5 + 21i along c."]}, "run_times": {"this_property": ["r²SCAN single point with independent-particle optics (7 atoms, 336 k-points, 52 empty bands): 19 min on 4 vCPUs (AMD EPYC)."]}}